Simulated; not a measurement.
{"material": "amorphous La₅₅Zr₃₇Y₈ oxynitride with 39% N", "family": "amorphous high-κ oxides", "design": {"base": "La", "second": "Y", "second_percent": 8, "third": "Zr", "third_percent": 37, "fourth": null, "fourth_percent": 0, "nitrogen": 39}, "nominal_atomic_percent": {"La": 22.82, "N": 22.82, "O": 35.69, "Y": 3.32, "Zr": 15.35}, "method": "One cell of this glass, which learned potentials quenched from the melt and DFT then relaxed. One cell's values scatter about the glass's. Springs kept the hot anions from pairing. So fast a quench leaves more disorder than a real glass has, and the composition may really crystallise or unmix. VASP then calculated the cells in r²SCAN+rVV10 at one k-point, without spin. A cell counts as relaxed if no force is over 0.15 eV/Å. A learned potential proposes how the ions follow a strain or a field, and directions in which it slides are pinned. That can leave one cell's modulus a fifth too high. The moduli are Voigt's averages, an upper bound. Neighbours are counted within 1.32 times the cation's usual distance to its three nearest anions, and their means are over the cations. The mean bond length averages each kind of bond's median. The formation energy is from the elements' crystals and molecules, whose runs had their own cutoff and k-meshes, with no correction. The electrons' responses are plain r²SCAN's. The spectrum is of independent electrons on a finer mesh, with the empty bands raised by HSE06's shift. Tauc's line is fitted where α is 30,000 to 200,000 per cm, and no gap is given where it ends well below the cells' lowest transitions. The index is at 633 nm, from ε∞ in a finite field, with that spectrum's dispersion.", "check_against_measurements": {"summary": "Against measurements on dense films and bulk glasses of oxides and oxynitrides, this method's mean error, and its root-mean-square error in a change, were: density 1% low and 5% (45 cases); Young's modulus 18% low and 21% (29 cases); index 1% high and 3% (34 cases); dielectric constant κ 3% low and 37% (76 cases); Tauc gap 13% low and 23% (31 cases, and 1 with no value). Over amorphous materials of all sorts, they were 1% high and 2% for 50 bond lengths, and 1% high and 13% for 53 coordination numbers. No formation energy or thermal conductivity was compared.", "properties": {"density": {"bar": "met", "least_change_taken_as_resolved": "12%"}, "Young's modulus": {"bar": "missed, with an error in a change of 21% (23% among films), against a bar of 11% and 64% for predicting no change", "least_change_taken_as_resolved": "26%"}, "refractive index": {"bar": "missed, with an error in a change of 4.1% among films, against a bar of 3.5% and 19% for predicting no change", "least_change_taken_as_resolved": "7%"}, "dielectric constant κ": {"bar": "missed, with an error in a change of 37% (45% among films), against a bar of 15% and 90% for predicting no change", "least_change_taken_as_resolved": "57%"}, "Tauc gap": {"bar": "missed, with an error in a change of 23%, against a bar of 9% and 39% for predicting no change", "least_change_taken_as_resolved": "26%"}, "mean bond length": {"bar": "missed, with an error in a change of 2.7% among films, against a bar of 2% and 22% for predicting no change", "least_change_taken_as_resolved": "4%"}, "mean coordination number": {"bar": "missed, with an error in a change of 13% (15% among films), against a bar of 10% and 69% for predicting no change", "least_change_taken_as_resolved": "17%"}}}, "known_limit": "In the comparison with measurements, five of nine films with much La or Zr had a calculated κ of 1.6 to 1.8 times the measured one, though two of LaLuO₃ had a third too little. So a rise in κ that comes from adding either may not be real.", "atoms_in_the_cell": {"La": 23, "N": 23, "O": 36, "Y": 4, "Zr": 15}, "density_g_per_cm3": 5.787, "youngs_modulus_gpa": 94.545, "mean_coordination": 5.786, "mean_bond_length_angstrom": 2.354, "formation_energy_ev_per_atom": -2.832, "static_dielectric_constant": 25.627, "refractive_index": 2.382, "tauc_gap_ev": 3.186, "bulk_modulus_gpa": 88.899, "shear_modulus_gpa": 35.738, "electronic_dielectric_constant": 5.299, "hse06_gap_between_levels_at_gamma_ev": 3.109, "failures": [], "structure_from_the_learned_potential": {"cubic_cell_side_angstrom": 11.857, "positions_angstrom": {"La": [[2.725, 4.371, 0.889], [0.82, 10.797, 7.465], [6.494, 1.911, 5.7], [4.583, 10.66, 8.422], [3.801, 7.32, 3.128], [0.479, 4.608, 7.052], [9.093, 10.463, 7.676], [3.6, 8.0, 10.989], [5.909, 9.942, 4.431], [1.167, 10.811, 11.118], [10.419, 7.839, 6.042], [6.223, 5.315, 11.35], [3.991, 1.846, 2.617], [1.218, 10.226, 3.571], [9.706, 9.797, 3.005], [1.269, 2.279, 9.94], [0.005, 1.436, 1.534], [9.371, 5.512, 9.094], [9.548, 2.206, 11.001], [6.78, 6.446, 6.02], [9.553, 3.726, 4.613], [7.0, 8.701, 0.881], [7.456, 0.926, 1.872]], "N": [[6.977, 6.216, 1.62], [6.202, 2.332, 3.476], [6.836, 10.023, 8.793], [6.618, 5.888, 8.726], [7.646, 5.106, 4.183], [3.72, 11.096, 3.663], [8.378, 10.315, 11.525], [1.032, 5.996, 1.652], [10.207, 10.214, 5.429], [5.412, 4.173, 6.643], [3.153, 7.802, 8.655], [8.612, 0.84, 8.899], [11.342, 2.57, 5.759], [4.16, 4.948, 3.169], [11.498, 8.042, 3.171], [8.365, 7.839, 7.343], [1.185, 0.212, 5.272], [8.483, 3.773, 7.289], [11.023, 9.592, 9.307], [10.329, 5.101, 2.634], [5.388, 11.698, 6.121], [4.799, 7.844, 5.323], [5.351, 3.597, 0.928]], "O": [[3.774, 5.675, 11.057], [1.295, 8.378, 11.071], [8.328, 8.036, 3.983], [1.978, 0.038, 9.112], [11.184, 9.732, 0.75], [2.344, 8.872, 1.808], [1.997, 7.308, 4.538], [3.552, 10.326, 11.319], [2.994, 10.13, 6.561], [10.804, 0.292, 7.307], [10.892, 3.119, 8.907], [5.426, 0.39, 9.716], [1.649, 2.517, 2.777], [11.607, 0.868, 11.16], [3.358, 2.168, 5.143], [11.101, 11.749, 3.211], [7.502, 10.629, 2.839], [5.943, 7.799, 10.939], [2.852, 2.256, 11.706], [5.222, 3.587, 9.72], [9.549, 1.884, 1.466], [1.46, 4.39, 4.865], [5.038, 0.364, 1.174], [2.005, 4.106, 8.796], [0.84, 8.444, 6.895], [11.25, 6.331, 8.191], [5.09, 9.127, 2.056], [9.356, 4.571, 11.249], [2.767, 5.82, 6.802], [7.297, 1.437, 11.459], [10.899, 5.681, 5.307], [10.805, 7.113, 0.008], [8.878, 1.359, 5.489], [8.658, 7.579, 10.348], [0.241, 3.584, 0.128], [1.847, 11.528, 1.541]], "Y": [[0.703, 7.826, 9.018], [3.64, 4.491, 5.28], [4.999, 1.95, 11.184], [3.76, 5.331, 8.75]], "Zr": [[2.926, 7.878, 6.477], [10.953, 5.142, 0.706], [10.714, 0.369, 5.207], [0.494, 7.966, 1.172], [7.344, 11.622, 10.144], [3.422, 0.003, 5.47], [7.16, 7.993, 9.086], [6.563, 3.943, 8.209], [6.065, 4.385, 2.707], [1.276, 2.3, 4.738], [8.547, 6.337, 2.914], [9.705, 2.102, 7.617], [9.976, 9.075, 11.005], [0.338, 6.119, 3.655], [3.767, 10.624, 1.461]]}}, "structure_relaxed_by_dft": {"cubic_cell_side_angstrom": 11.862, "positions_angstrom": {"La": [[2.749, 4.42, 0.882], [0.705, 10.818, 7.573], [6.421, 1.996, 5.704], [4.368, 10.579, 8.695], [3.694, 7.334, 3.131], [0.47, 4.605, 7.095], [8.219, 10.783, 6.982], [3.759, 7.942, 11.05], [5.95, 9.906, 4.249], [1.153, 10.729, 11.155], [10.445, 7.966, 6.168], [6.382, 5.279, 11.328], [3.985, 1.886, 2.664], [1.222, 10.235, 3.619], [9.726, 9.874, 2.887], [1.308, 2.254, 10.007], [0.062, 1.457, 1.553], [9.473, 5.394, 9.121], [9.571, 2.125, 10.996], [6.665, 6.539, 6.045], [9.467, 3.785, 4.727], [7.057, 8.717, 0.944], [7.462, 1.096, 1.9]], "N": [[7.049, 6.146, 1.555], [6.21, 2.454, 3.539], [6.711, 10.054, 8.762], [6.887, 5.928, 8.71], [7.611, 5.262, 4.224], [3.728, 11.031, 3.692], [8.408, 10.186, 11.382], [0.988, 5.951, 1.741], [10.084, 10.203, 5.274], [5.333, 4.313, 6.734], [3.28, 7.897, 8.704], [8.463, 0.854, 8.799], [11.305, 2.505, 5.779], [4.114, 4.961, 3.16], [11.386, 7.997, 3.224], [8.176, 8.176, 7.075], [1.208, 0.177, 5.318], [8.52, 3.726, 7.203], [11.471, 9.593, 9.561], [10.292, 5.047, 2.706], [5.587, 11.619, 5.981], [4.7, 7.806, 5.272], [5.423, 3.589, 0.953]], "O": [[3.842, 5.623, 11.033], [1.431, 8.069, 11.198], [8.031, 8.256, 3.39], [2.015, 0.022, 9.17], [11.241, 9.693, 0.767], [2.271, 8.907, 1.857], [1.93, 7.324, 4.597], [3.563, 10.279, 11.318], [3.019, 10.156, 6.667], [10.639, 0.149, 7.272], [10.88, 3.07, 8.915], [5.377, 0.333, 9.836], [1.662, 2.492, 2.892], [11.651, 0.847, 11.188], [3.429, 2.126, 5.218], [11.15, 11.798, 3.207], [7.488, 10.821, 2.742], [6.14, 7.735, 10.912], [2.887, 2.301, 11.756], [5.388, 3.575, 9.724], [9.605, 1.892, 1.434], [1.449, 4.357, 4.969], [5.001, 0.395, 1.215], [2.064, 4.021, 8.77], [0.847, 8.5, 6.965], [11.323, 6.342, 8.259], [5.031, 9.078, 1.934], [9.325, 4.499, 11.268], [2.705, 5.887, 6.894], [7.334, 1.385, 11.465], [10.846, 5.733, 5.416], [10.684, 7.077, 0.16], [8.783, 1.231, 5.529], [9.013, 7.571, 9.965], [0.261, 3.588, 0.125], [1.885, 11.575, 1.571]], "Y": [[0.863, 7.756, 9.093], [3.601, 4.582, 5.308], [5.043, 1.959, 11.218], [3.796, 5.264, 8.746]], "Zr": [[2.922, 7.931, 6.488], [10.919, 5.09, 0.778], [10.708, 0.332, 5.19], [0.487, 7.904, 1.203], [7.336, 11.572, 10.105], [3.534, 11.802, 5.528], [7.319, 8.077, 9.046], [6.651, 3.996, 8.173], [6.051, 4.458, 2.719], [1.309, 2.257, 4.845], [8.551, 6.375, 2.879], [9.712, 2.025, 7.597], [10.082, 9.041, 10.955], [0.235, 6.123, 3.724], [3.747, 10.663, 1.465]]}}, "run_times": ["melt and quench on the learned potential PET-MAD-S 1.6 (with VASP's single points, to correct its pressure), 6 runs (99 to 101 atoms): 10,000 to 10,566 s each on 4 vCPUs (AMD EPYC).", "r²SCAN+rVV10 relaxation in VASP, 6 runs (99 to 101 atoms): 1,313 to 5,251 s each on 16 vCPUs (AMD EPYC, Intel Xeon).", "r²SCAN response to a field in VASP, 4 runs (99 to 101 atoms): 3,987 to 9,285 s each on 16 vCPUs (AMD EPYC).", "r²SCAN response to a field in VASP (again, by damped steps, as the Born charges had missed their sum rule) (101 atoms): 6,909 s on 16 vCPUs (AMD EPYC).", "r²SCAN+rVV10 force constants in VASP, 4 runs (99 to 101 atoms): 1,047 to 2,132 s each on 16 vCPUs (AMD EPYC, Intel Xeon).", "r²SCAN+rVV10 elastic constants in VASP, 6 runs (99 to 101 atoms): 2,156 to 3,685 s each on 16 vCPUs (AMD EPYC, Intel Xeon).", "HSE06 levels in VASP, 4 runs (99 to 101 atoms): 425 to 1,108 s each on 16 vCPUs (AMD EPYC, Intel Xeon).", "r²SCAN optical spectrum in VASP, 4 runs (99 to 101 atoms): 1,046 to 2,014 s each on 16 vCPUs (AMD EPYC, Intel Xeon)."]}